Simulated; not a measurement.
{"material": "amorphous SiO₂/largely crystalline HfO₂ with an oxide layer of 75% Sn and 25% W", "family": "dipole layers between amorphous silica and largely crystalline hafnia", "design": {"dopant": "Sn", "codopant": "W", "share": 25}, "added_cations_1e14_per_cm2": {"Sn": 5.44, "W": 1.81}, "method": "Learned potentials made this structure. NEP89 quenched the two films, and PET-MAD relaxed them, and then, with every mass set to 25 u, melted the middle of the stack at 5000 K, held it at 3200 K for 4.5 ps, cooled it to 1400 K in 9 ps and then to 100 K, and relaxed it. r²SCAN at 500 eV (PAW, Γ point, dipole correction) then relaxed it for up to 12 steps, towards 0.12 eV/Å. Atoms tagged 0 stayed where the potentials put them, and those tagged 2 moved as one body. The undoped stacks' and crystalline oxides' values were calculated beforehand in the DFT code, with the same PAW files. A threshold shift is the vacuum step of a blank, which is the same stack with a layer of HfO₂, less this stack's.", "check_against_measurements": "This method missed its check: for six elements, differences between mean shifts were 0.32 V off, where 0.25 was allowed and predicting no change gives 0.44. That supports a large change's direction, and not its size. The other quantities are unchecked. No measured shift was compared for Sn. No measured shift was compared for W.", "limits": "There is no silicon channel, gate metal or fixed charge, and the layer was put at the interface by hand. The potentials have no explicit long-range electrostatics. PET-MAD's energies favour large dipoles more than r²SCAN's do, so it probably exaggerates differences between layers. The slab's free faces can set its gap. The melt's height is fixed by an assumed volume for each oxide, which the added thickness mostly repeats.", "note": "This is one small glass. Its step scatters from glass to glass by 0.6 to 1.2 V, depending on the layer, so only the mean of many is a prediction. A state's shares are as the DFT code divides it among the atoms, and another division would give other shares.", "zero_of_the_shifts": "The blank only adds HfO₂ to HfO₂, which should shift nothing, yet its vacuum step lies 0.26 ± 0.05 V from that of the stack with no layer, for an unknown cause. So the zero of these shifts is unsure by about that much, and those from the blank were mostly more negative than the measured ones. This layer's mean shift is negative from the blank and positive from the stack with no layer, so the calculation doesn't show which way it moves a threshold.", "threshold_shift_of_all_cells_V": {"mean": -0.111, "standard_error": 0.076, "cells": 116, "mean_from_the_stack_with_no_layer": 0.153}, "r2SCAN": {"vacuum_step_hafnia_less_silica_eV": -0.918, "slab_gap_eV": 2.263, "highest_filled_state_shares": {"O": 0.95, "Si": 0.0, "Hf": 0.05, "Sn": 0.0, "W": 0.0}, "lowest_empty_state_shares": {"O": 0.53, "Si": 0.01, "Hf": 0.03, "Sn": 0.41, "W": 0.02}, "threshold_shift_V": -0.704, "largest_force_left_eV_per_angstrom": 0.136, "dopants": {"Sn": {"effective_coordination_number": 4.72, "oxygen_bond_angstrom": 2.012, "share_of_its_oxygens_on_Si": 0.23, "share_of_its_oxygens_on_Hf": 0.41}, "W": {"effective_coordination_number": 4.78, "oxygen_bond_angstrom": 1.859, "share_of_its_oxygens_on_Si": 0.18, "share_of_its_oxygens_on_Hf": 0.18}}, "Si_O_Si_bridges": 45, "oxygens_on_one_Si": 6, "O_O_bonds": 0}, "structure_from_the_learned_potentials": {"cell_angstrom": [10.5, 10.5, 30.0], "elements": "O Si O Si O O O Si Si Si Si O O O O O O O Si O O O O O O O O Si Si O O O Si Si Si Si O O O O O Si O Si Si O O Si O O O Si Si Si O O Si O O O O O O O O O O Si Si O O Si O O O O Hf O Hf O Hf O O O O O O O Hf O O O O Hf O Hf Hf Hf Hf Hf O O O O O O O O Hf Hf O O O O O O O O Hf Hf O O Hf O Hf O O Hf O Hf O Hf O O Hf O Hf O Hf Hf O Hf O O O O Sn O O O O O O O O O W Sn Sn O Sn O O O W O Sn Sn O O", "tags": "11100011011101111000110011011101001011001111000111100000000100000100000112211211111112122112122122112222121111211122211212222222211211212212112211111111111111111111111111", "positions_angstrom": [[8.651, 4.408, 12.508], [3.968, 0.733, 13.696], [6.676, 2.159, 10.538], [8.991, 2.382, 6.591], [5.299, 9.043, 7.49], [9.316, 6.219, 5.505], [2.461, 0.501, 13.117], [9.001, 0.21, 11.644], [4.609, 7.704, 8.073], [2.032, 3.645, 11.267], [6.421, 1.689, 12.119], [1.957, 10.316, 10.581], [9.418, 9.768, 7.852], [10.474, 0.716, 12.14], [6.912, 5.716, 9.96], [10.175, 6.586, 12.103], [4.348, 5.111, 9.751], [3.86, 3.095, 8.378], [1.38, 1.75, 6.95], [6.755, 5.609, 5.498], [3.126, 4.42, 12.153], [4.89, 7.607, 9.67], [10.026, 8.776, 5.504], [5.055, 3.831, 6.239], [6.446, 2.845, 13.29], [8.808, 0.749, 10.103], [8.08, 2.36, 7.945], [3.951, 5.609, 12.863], [9.858, 5.036, 11.646], [4.552, 4.954, 14.234], [10.437, 7.407, 7.703], [5.039, 0.87, 12.423], [5.292, 5.45, 6.171], [2.692, 6.386, 6.522], [2.652, 0.969, 9.694], [8.342, 5.941, 9.131], [3.954, 7.374, 16.156], [9.464, 5.238, 10.064], [0.071, 2.704, 6.863], [8.96, 0.892, 5.886], [1.852, 4.354, 9.831], [1.392, 10.373, 12.101], [0.561, 3.94, 11.891], [10.258, 8.136, 11.649], [9.948, 10.167, 6.354], [8.339, 5.241, 7.69], [8.464, 3.611, 5.672], [7.578, 1.468, 9.291], [8.943, 9.093, 11.882], [0.989, 8.83, 12.453], [2.677, 2.19, 10.849], [4.161, 2.634, 6.856], [5.199, 0.071, 8.005], [8.218, 5.172, 6.071], [0.951, 0.298, 6.352], [2.693, 2.35, 6.184], [10.4, 7.28, 6.072], [2.547, 5.174, 7.615], [3.906, 0.121, 8.983], [10.484, 8.369, 10.046], [8.208, 7.57, 8.972], [5.4, 6.366, 7.538], [3.919, 6.022, 5.488], [6.625, 0.3, 8.713], [1.715, 1.569, 8.513], [3.068, 6.669, 13.728], [4.995, 1.237, 6.879], [9.597, 8.398, 8.702], [3.162, 4.442, 8.943], [3.12, 7.67, 7.416], [1.366, 6.71, 5.67], [5.407, 6.183, 10.31], [10.352, 5.088, 18.584], [1.861, 9.776, 24.508], [1.862, 6.278, 24.512], [6.298, 2.404, 16.769], [3.948, 4.477, 20.399], [1.859, 2.775, 24.508], [6.558, 9.699, 19.128], [0.166, 6.356, 20.786], [4.046, 1.033, 20.425], [2.919, 9.803, 20.719], [2.598, 8.043, 18.956], [5.429, 6.31, 20.826], [8.827, 9.681, 16.288], [4.266, 4.528, 22.499], [5.45, 1.031, 19.035], [9.516, 4.534, 22.497], [3.012, 8.026, 24.084], [5.437, 9.707, 20.854], [0.063, 8.198, 18.728], [9.519, 8.026, 22.499], [5.97, 9.896, 16.966], [3.008, 1.026, 24.081], [6.787, 1.028, 22.695], [1.513, 6.31, 19.195], [0.426, 9.776, 22.979], [5.677, 6.278, 22.983], [4.026, 8.001, 20.431], [9.221, 8.053, 20.37], [9.513, 1.032, 22.496], [1.541, 4.528, 22.694], [9.552, 9.78, 24.447], [9.55, 2.78, 24.448], [8.127, 6.26, 20.601], [9.554, 6.278, 24.454], [7.887, 0.972, 18.486], [7.81, 8.033, 18.886], [1.54, 9.804, 19.239], [9.228, 4.561, 20.237], [6.791, 4.529, 22.693], [2.912, 6.261, 20.697], [0.139, 2.876, 20.64], [5.283, 8.049, 18.853], [4.262, 1.027, 22.498], [7.113, 6.277, 24.511], [4.303, 9.779, 24.456], [2.394, 4.49, 19.003], [6.547, 2.832, 19.058], [8.258, 1.028, 24.08], [3.997, 4.54, 16.485], [4.303, 6.275, 24.452], [8.262, 8.027, 24.083], [1.546, 8.027, 22.692], [3.009, 4.525, 24.082], [7.11, 2.78, 24.51], [6.793, 8.026, 22.694], [5.673, 2.779, 22.982], [7.112, 9.776, 24.509], [9.256, 1.029, 20.306], [5.302, 4.517, 18.903], [5.674, 9.776, 22.983], [8.111, 2.723, 20.42], [8.126, 9.858, 20.539], [0.423, 2.778, 22.979], [7.782, 4.538, 18.752], [8.26, 4.528, 24.082], [1.537, 1.027, 22.692], [1.473, 2.584, 19.022], [0.425, 6.279, 22.983], [5.432, 2.817, 20.844], [6.642, 6.275, 19.13], [4.268, 8.033, 22.501], [4.3, 2.777, 24.451], [9.323, 4.651, 15.354], [6.958, 4.553, 15.152], [7.571, 0.745, 16.488], [2.713, 0.948, 18.775], [1.672, 4.876, 14.976], [1.759, 6.251, 16.986], [0.162, 0.87, 18.905], [6.796, 6.507, 16.986], [0.178, 9.701, 20.849], [3.995, 2.064, 14.611], [0.889, 2.958, 17.173], [7.596, 7.185, 14.401], [7.945, 6.151, 15.696], [8.275, 3.359, 14.115], [10.395, 8.661, 16.761], [7.763, 0.823, 12.483], [4.005, 9.317, 16.456], [9.63, 6.854, 16.317], [5.095, 6.228, 11.909], [1.789, 9.494, 16.884], [3.13, 5.833, 15.531], [2.911, 2.699, 20.619], [0.396, 4.737, 16.598], [5.256, 3.379, 15.336], [4.304, 9.946, 14.619], [8.612, 1.72, 15.103]]}, "structure_after_r2SCAN": {"cell_angstrom": [10.5, 10.5, 30.0], "elements": "O Si O Si O O O Si Si Si Si O O O O O O O Si O O O O O O O O Si Si O O O Si Si Si Si O O O O O Si O Si Si O O Si O O O Si Si Si O O Si O O O O O O O O O O Si Si O O Si O O O O Hf O Hf O Hf O O O O O O O Hf O O O O Hf O Hf Hf Hf Hf Hf O O O O O O O O Hf Hf O O O O O O O O Hf Hf O O Hf O Hf O O Hf O Hf O Hf O O Hf O Hf O Hf Hf O Hf O O O O Sn O O O O O O O O O W Sn Sn O Sn O O O W O Sn Sn O O", "tags": "11100011011101111000110011011101001011001111000111100000000100000100000112211211111112122112122122112222121111211122211212222222211211212212112211111111111111111111111111", "positions_angstrom": [[8.628, 4.476, 12.351], [4.04, 0.762, 13.717], [6.7, 2.172, 10.532], [8.991, 2.382, 6.591], [5.299, 9.043, 7.49], [9.316, 6.219, 5.505], [2.533, 0.476, 13.151], [9.04, 0.232, 11.646], [4.609, 7.704, 8.073], [2.028, 3.655, 11.25], [6.461, 1.709, 12.113], [1.988, 10.324, 10.604], [9.418, 9.768, 7.852], [10.52, 0.727, 12.136], [6.928, 5.673, 9.927], [10.226, 6.613, 12.079], [4.35, 5.127, 9.726], [3.86, 3.095, 8.378], [1.38, 1.75, 6.95], [6.755, 5.609, 5.498], [3.132, 4.466, 12.087], [4.913, 7.613, 9.659], [10.026, 8.776, 5.504], [5.055, 3.831, 6.239], [6.515, 2.875, 13.286], [8.828, 0.763, 10.101], [8.08, 2.36, 7.945], [4.004, 5.642, 12.746], [9.896, 5.085, 11.584], [4.604, 4.97, 14.092], [10.437, 7.407, 7.703], [5.072, 0.919, 12.417], [5.292, 5.45, 6.171], [2.692, 6.386, 6.522], [2.656, 0.973, 9.697], [8.342, 5.941, 9.131], [4.246, 7.416, 15.978], [9.528, 5.291, 10.006], [0.071, 2.704, 6.863], [8.96, 0.892, 5.886], [1.843, 4.349, 9.811], [1.44, 10.387, 12.132], [0.565, 3.967, 11.883], [10.296, 8.168, 11.639], [9.948, 10.167, 6.354], [8.339, 5.241, 7.69], [8.464, 3.611, 5.672], [7.589, 1.465, 9.289], [8.982, 9.115, 11.876], [1.024, 8.842, 12.464], [2.678, 2.201, 10.85], [4.161, 2.634, 6.856], [5.199, 0.071, 8.005], [8.218, 5.172, 6.071], [0.951, 0.298, 6.352], [2.693, 2.35, 6.184], [10.4, 7.28, 6.072], [2.547, 5.174, 7.615], [3.906, 0.121, 8.983], [10.503, 8.388, 10.033], [8.208, 7.57, 8.972], [5.4, 6.366, 7.538], [3.919, 6.022, 5.488], [6.625, 0.3, 8.713], [1.715, 1.569, 8.513], [3.195, 6.763, 13.599], [4.995, 1.237, 6.879], [9.597, 8.398, 8.702], [3.162, 4.442, 8.943], [3.12, 7.67, 7.416], [1.366, 6.71, 5.67], [5.44, 6.179, 10.255], [10.6, 5.364, 18.38], [2.172, 10.059, 24.216], [2.173, 6.562, 24.22], [6.692, 2.61, 16.473], [4.227, 4.731, 20.109], [2.17, 3.059, 24.216], [6.886, 10.078, 18.858], [0.444, 6.618, 20.557], [4.318, 1.303, 20.13], [3.177, 10.099, 20.422], [2.763, 8.267, 18.779], [5.722, 6.72, 20.412], [9.322, 9.881, 16.028], [4.577, 4.812, 22.206], [5.712, 1.32, 18.704], [9.826, 4.817, 22.205], [3.322, 8.31, 23.792], [5.729, 9.972, 20.556], [0.217, 8.402, 18.49], [9.83, 8.309, 22.207], [6.552, 10.132, 16.644], [3.319, 1.31, 23.789], [7.097, 1.312, 22.403], [1.763, 6.546, 18.996], [0.736, 10.06, 22.686], [5.987, 6.561, 22.691], [4.246, 8.321, 20.156], [9.444, 8.313, 20.123], [9.823, 1.316, 22.204], [1.852, 4.812, 22.402], [9.863, 10.064, 24.154], [9.861, 3.064, 24.156], [8.426, 6.459, 20.333], [9.864, 6.561, 24.162], [8.219, 1.232, 18.221], [7.874, 8.274, 18.734], [1.783, 10.082, 18.908], [9.532, 4.773, 20.015], [7.101, 4.813, 22.4], [3.218, 6.511, 20.459], [0.448, 3.148, 20.381], [5.2, 8.83, 18.313], [4.573, 1.311, 22.206], [7.424, 6.561, 24.219], [4.614, 10.062, 24.164], [2.682, 4.755, 18.727], [6.861, 3.06, 18.766], [8.568, 1.312, 23.788], [4.119, 4.625, 16.343], [4.614, 6.559, 24.16], [8.573, 8.31, 23.79], [1.856, 8.311, 22.4], [3.319, 4.809, 23.79], [7.42, 3.063, 24.217], [7.104, 8.31, 22.402], [5.983, 3.062, 22.69], [7.422, 10.06, 24.217], [9.583, 1.288, 20.066], [5.614, 4.752, 18.619], [5.984, 10.06, 22.691], [8.4, 2.968, 20.152], [8.415, 10.145, 20.277], [0.734, 3.062, 22.687], [8.115, 4.745, 18.435], [8.571, 4.812, 23.79], [1.848, 1.311, 22.4], [1.756, 2.842, 18.729], [0.736, 6.562, 22.69], [5.73, 3.08, 20.544], [7.0, 6.395, 18.857], [4.579, 8.317, 22.209], [4.61, 3.061, 24.158], [9.41, 4.827, 15.172], [7.035, 4.819, 14.933], [8.073, 0.908, 16.217], [2.991, 1.228, 18.477], [1.795, 5.032, 14.846], [1.886, 6.575, 16.743], [0.443, 1.166, 18.642], [6.976, 6.836, 16.764], [0.444, 9.971, 20.553], [4.082, 2.099, 14.615], [1.017, 3.245, 16.958], [7.756, 7.408, 14.148], [8.068, 6.369, 15.446], [8.347, 3.526, 14.016], [10.782, 8.719, 16.499], [7.783, 0.823, 12.47], [4.682, 9.283, 16.42], [9.8, 6.999, 16.067], [5.189, 6.23, 11.848], [1.975, 9.694, 16.739], [3.288, 5.948, 15.386], [3.196, 2.97, 20.348], [0.491, 5.021, 16.399], [5.385, 3.449, 15.204], [4.485, 9.987, 14.618], [8.996, 1.891, 14.8]]}, "run_times": ["melt and quench of 2 cells with the learned potential PET-MAD, 64 runs (170 atoms): 2,104 to 5,144 s each on 4 vCPUs (AMD EPYC, Intel Xeon).", "r²SCAN relaxation, 128 runs (170 atoms): 124 to 938 s each on 16 vCPUs (AMD EPYC, Intel Xeon).", "HSE06 single point, 3 runs (170 atoms): 432 to 1,078 s each on 16 vCPUs (AMD EPYC, Intel Xeon)."]}